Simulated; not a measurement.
{"formula": "Pt2GaSn", "space_group": "Pnma", "property": "orbital make-up of the electronic states", "method": {"name": "r²SCAN, with Löwdin's projections of the states", "program": "our DFT code", "known_error": "In our tests on 61 crystals, our DFT code and VASP agreed within 0.05 eV on a centre and 1 point on a share nine times in ten, but another choice of orbitals often changes a share by 10 to 60% of itself, and typically moves a centre by 0.1 eV, or by 0.3 for an early metal's d and 0.7 for a metal's p."}, "notes": ["Our DFT code projects the states on free atoms' orbitals, made orthogonal by Löwdin's method, and our own script averages over energy, so counts and shares are approximate.", "A shell's centre is the mean energy of the middle 80% of its filled states, over all its element's atoms, and its marks are the means around their 10% and 90% points. Its count includes its share of the bonds, so a formally empty shell has one too.", "Energies are from the Fermi level, and states are counted down to −12 eV, or −17 for Ga 4s, Ga 4p, Sn 5s and Sn 5p. A shell may have gaps between its marks, so its centre is a mean and needn't be a level. Weight in a distant band can pull a mark far out, and the centre too.", "Densities of states are of both spins, and are converged to about 5%, except beside narrow peaks and in dips. Those at the Fermi level are averaged over about 0.1 eV, so beside a steep edge they take in its tail.", "The rest of the states lies in shells that aren't named, such as most elements' outer s, or in no orbital, as between the atoms. Most metals' empty p shells aren't projected on, so their neighbours' counts and shares take in part of that weight.", "These states are calculated without spin–orbit coupling, which would split Pt 5d and Sn 5p."], "values": {"filled_shells": {"Pt 5d": {"electrons_per_atom": 9.0, "centre_eV": -3.78, "lower_mark_eV": -6.0, "upper_mark_eV": -2.0}, "Ga 4s": {"electrons_per_atom": 1.3, "centre_eV": -6.85, "lower_mark_eV": -9.3, "upper_mark_eV": -1.8}, "Ga 4p": {"electrons_per_atom": 2.1, "centre_eV": -4.1, "lower_mark_eV": -8.3, "upper_mark_eV": -0.8}, "Sn 5s": {"electrons_per_atom": 1.4, "centre_eV": -7.7, "lower_mark_eV": -10.3, "upper_mark_eV": -2.0}, "Sn 5p": {"electrons_per_atom": 2.4, "centre_eV": -3.98, "lower_mark_eV": -7.6, "upper_mark_eV": -0.6}}, "states_at_the_fermi_level_per_eV_per_atom": 0.35, "mean_states_per_eV_per_atom_in_ranges_from_the_fermi_level": {"−1.5 to 0 eV": 0.33, "−0.3 to 0 eV": 0.3, "0 to 0.3 eV": 0.37, "0 to 1.5 eV": 0.32}, "shares_at_the_fermi_level_percent": {"Sn 5p": 31, "Pt 5d": 31, "Ga 4p": 20, "Ga 4s": 5, "Sn 5s": 4, "the rest": 8}, "states_at_the_fermi_level_per_eV_per_atom_of_its_element": {"Pt 5d": 0.22, "Ga 4s": 0.077, "Ga 4p": 0.28, "Sn 5s": 0.063, "Sn 5p": 0.44}}, "structure": {"cell": {"a": 6.623, "b": 5.479, "c": 8.046}, "sites": [["Pt", "8d", 0.21, 0.0019, 0.1049], ["Ga", "4c", 0.3828, 0.25, 0.3418], ["Sn", "4c", 0.4327, 0.25, 0.8714]], "relaxed_in": "r²SCAN", "starting_structure": "a calculated one from the Alexandria database"}, "ground_state": {"method": "r²SCAN", "program": "our DFT code", "energy_above_hull_meV_per_atom": 13, "magnetic_order": "none"}, "notes_on_the_results": {"notes": ["Within 1.5 eV of the Fermi level the density of states, per eV and atom and averaged over about 0.1 eV, is highest (0.50) at +1.15 eV. It stays above half of that from +0.83 to +1.38 eV. Within 1.5 eV of the Fermi level it is lowest (0.20) at +0.70 eV."]}, "run_times": {"this_property": ["Our DFT code, r²SCAN single point with density of states (16 atoms, 210 k-points, 960-point k-mesh for the density of states): 80 s on 16 vCPUs (Intel Xeon)."]}}